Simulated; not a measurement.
{"formula": "Mn2Ru", "space_group": "P6_3/mmc", "property": "orbital make-up of the electronic states", "method": {"name": "r²SCAN, with Löwdin's projections of the states", "program": "our DFT code", "known_error": "In our tests on 61 crystals, our DFT code and VASP agreed within 0.05 eV on a centre and 1 point on a share nine times in ten, but another choice of orbitals often changes a share by 10 to 60% of itself, and typically moves a centre by 0.1 eV, or by 0.3 for an early metal's d and 0.7 for a metal's p."}, "notes": ["Our DFT code projects the states on free atoms' orbitals, made orthogonal by Löwdin's method, and our own script averages over energy, so counts and shares are approximate.", "A shell's centre is the mean energy of the middle 80% of its filled states, over all its element's atoms, and its marks are the means around their 10% and 90% points. Its count includes its share of the bonds, so a formally empty shell has one too.", "Energies are from the Fermi level, and states are counted down to −12 eV. A shell may have gaps between its marks, so its centre is a mean and needn't be a level. Weight in a distant band can pull a mark far out, and the centre too.", "Densities of states are of both spins, and are converged to about 5%, except beside narrow peaks and in dips. Those at the Fermi level are averaged over about 0.1 eV, so beside a steep edge they take in its tail.", "The rest of the states lies in shells that aren't named, such as most elements' outer s, or in no orbital, as between the atoms. Most metals' empty p shells aren't projected on, so their neighbours' counts and shares take in part of that weight.", "The remaining notes are on the crystal's structure and ground state.", "A non-collinear magnetic order, of which none was calculated, may be lower.", "r²SCAN can give a metal moments that are too large, or that the real one lacks, and can choose the wrong order."], "caution": "The crystal's structure or ground state is in some doubt; see the notes after the results.", "values": {"filled_shells": {"Mn 3d": {"electrons_per_atom": 5.7, "centre_eV": -2.92, "lower_mark_eV": -4.7, "upper_mark_eV": -0.8}, "Ru 4d": {"electrons_per_atom": 7.4, "centre_eV": -2.64, "lower_mark_eV": -4.8, "upper_mark_eV": -0.7}}, "states_at_the_fermi_level_per_eV_per_atom": 0.79, "mean_states_per_eV_per_atom_in_ranges_from_the_fermi_level": {"−1.5 to 0 eV": 1.05, "−0.3 to 0 eV": 0.8, "0 to 0.3 eV": 0.74, "0 to 1.5 eV": 0.95}, "shares_at_the_fermi_level_percent": {"Mn 3d": 50, "Ru 4d": 42, "the rest": 9}, "states_at_the_fermi_level_per_eV_per_atom_of_its_element": {"Mn 3d": 0.59, "Ru 4d": 0.98}}, "structure": {"cell": {"a": 4.79, "c": 7.741}, "sites": [["Mn", "2a", 0, 0, 0], ["Mn", "6h", 0.1737, 0.3474, 0.25], ["Ru", "4f", "1/3", "2/3", 0.5706]], "relaxed_in": "r²SCAN", "starting_structure": "a calculated one from the Open Quantum Materials Database"}, "ground_state": {"method": "r²SCAN", "program": "our DFT code", "energy_above_hull_meV_per_atom": 222, "magnetic_order": "antiferromagnetic"}, "notes_on_the_results": {"notes": ["Within 1.5 eV of the Fermi level the density of states, per eV and atom and averaged over about 0.1 eV, is highest (1.55) at −1.40 eV. Within 1.5 eV of the Fermi level it is lowest (0.71) at +0.15 eV.", "The remaining notes are on the crystal's structure and ground state.", "In its magnetic order, a distortion strains the crystal by up to 0.9% and shifts atoms by up to 0.04 Å, which is averaged out in the structure that is given."]}, "run_times": {"this_property": ["Our DFT code, r²SCAN single point with density of states (24 atoms, 200 k-points, 1,008-point k-mesh for the density of states, spin-polarised): 2.2 min on 16 vCPUs (AMD EPYC)."]}}